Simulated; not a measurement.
{"film": "amorphous MgAl₂O₄", "gas": "H₂O", "bond": "Al–O", "reaction": "Al–O + H₂O → Al–OH + H–O", "method": "Plane-wave PAW DFT in VASP 6.6.1, at Γ, in fixed periodic cells with one molecule and no spin. The learned potential PET-MAD, with D3(BJ), proposed paths from each bond's roomiest sides, chose the bonds that DFT repeats, and chose the optimiser's steps. r²SCAN+rVV10 converged every minimum and saddle on its own forces at 400 eV, and relaxed down both sides of each saddle. Vibrations, and the energies that an outcome or a doubt quotes, are also at those settings. The other energies are single points at those structures, at 600 eV and with harder PAW datasets for most non-metals, in r²SCAN+rVV10, r²SCAN, rev-vdW-DF2 and PBE0-D3(BJ), of which the last three may prefer other structures. The top and the products were also tried as a triplet and with opposed spins, in r²SCAN+rVV10.", "cells": "The film is modelled by 6 periodic cells, with no surface, which were chosen from 8 for a low energy and a wide gap. First the learned potential PET-MAD-S 1.6 quenched them from the melt at a median of about 60 K/ps, with springs to keep hot anions from pairing. r²SCAN, in an earlier build of our DFT code, then aged each by keeping whichever of over 100 local disturbances lowered it, and r²SCAN+rVV10 relaxed it to zero stress. This record uses 3 of them, with their atoms relaxed again in VASP.", "atoms_in_a_cell": {"Al": 30, "Mg": 15, "O": 60}, "check_against_measurements": "These reactions missed our check against the literature, which is thin, and covers only H₂O and H₂ at Si–O, Ge–O, Si–Si and Si–N. With zero-point energies, r²SCAN+rVV10's lowest energies of reaction were 0.5 to 1.6 eV under four measured enthalpies, in silica, a sodium silicate and amorphous silicon, with one sign right. That mean error of 1.1 eV, or 530% of their size, misses both our first mark of 35% and the looser 0.3 eV that replaced it. Looking afterwards, we found each measured value between our lowest and typical ones, so these quickly made cells' most strained bonds are probably weaker than those that such measurements see. Only two of three measured orders were right, as H₂ came out harder to free from silicon than from its nitride. Two barriers met their mark of 25% on average, which says little: H₂'s release from silicon was 36% too high, and SiO₂'s typical barrier for H₂O matched a value that a model only extrapolates from the growth of cracks.", "known_errors": "In 14 such reactions of small molecules, all four functionals put the top too low against CCSD(T), by 0.16 to 0.23 eV on average (12 to 18%). So their agreement doesn't bound the error, and a rate may be 10³ to 10⁴ times too high at 25 °C, though tunnelling would raise the true one. Their energies of reaction were 0.03 to 0.05 eV off (4 to 8%). At 26 bonds in films, none of them a sulphide or selenide, our second DFT code agreed in r²SCAN+rVV10 to about 0.01 eV (1 to 2%). So did a 2×2×2 mesh, but for In₂O₃ and silicon's Si–Si, where it was 0.05 to 0.08 eV higher (3 to 13%). The search can miss the molecule's lowest pose near a bond, which leaves a barrier too low. The rest is by the learned potential. In a cell twice as wide, tops moved by 0.05 eV on average (3%) and products by 0.08 eV (13%), mostly down. The choice of random bonds leaves a typical value unsure by about 0.2 eV (11% of a top, and 27% of an energy of reaction), and a lowest value depends on these cells' few most strained bonds. The search is less sure in a film with a metal. In three of six such cases, twice the effort found a top or products 0.3 to 0.4 eV lower (about half the lowest values' mean size). It moved medians by up to 0.4 eV (45% of their mean size) for H₂O, and by up to 1.9 eV (160%) for HBr in Al₂O₃, so a large molecule's typical values in a dense film mean little.", "definitions": "The molecule H–Y splits across one of the film's bonds M–X, to give M–Y and X–H. Here M is Al, X is O, and Y is the molecule's O. At a metal, Y usually ends among several cations, of which M is only one and needn't be the nearest, so a film's different bonds can give much the same products. Energies over the free gas include the strain of making room in a cell of fixed volume, which a surface would spare, and which can outweigh the bonds' own energies in a dense film or for a large molecule. The molecule reacts alone, inside the film. A second molecule, a surface, a charge or a radical can lower the barrier greatly. Other reactions, as where H goes to an atom that isn't bonded to M, weren't searched, and may be easier or end lower. These products too may lie lower once they have moved further apart. The top is the path's highest saddle, and the barrier counts from the lowest minimum found before it, which is usually the intact molecule near the bond or bound to M. Its way through the film to that minimum isn't included, and may be the slower step. The potential also proposed other forms of the molecule and of the products near the path's two ends, and the ways between those and the path weren't followed. The energy of reaction is that of the products' lowest form found. Where the film relaxed lower once the gas was taken away, energies count from that. Rates are for one bond, by harmonic transition-state theory, with no tunnelling or back reaction. Only the molecule, M, X and X's own H vibrate, none more softly than 60 cm⁻¹. A prefactor goes with the barrier as given, and so holds the zero-point term. The rate at 1 bar is the rate once there times the chance that a molecule is there, in equilibrium with an ideal gas, and free energies have each gas at 1 bar. The film needn't last at these temperatures.", "search": "The cells have 396 such bonds. The potential searched 24 at random, and 24 more whose tops or products were their cell's lowest in a quicker look at the rest. At the random ones it found a saddle at 12, other bonds reacting too or instead at 5, products that didn't last at 4, the molecule falling apart once it was put there at 2 and the molecule splitting at another bond first at 1. Those counts aren't DFT's. At each bond with a barrier the potential then tried eight more poses of the intact molecule, and any in which the film had moved far or settled was passed over. DFT relaxed the lowest if it looked likely to add at least 0.08 eV and a tenth to the barrier, beyond any lasting change of the film at the path's start. ", "summary_eV": {"the lowest top over the free gas": {"r²SCAN+rVV10": -0.17, "r²SCAN": 0.08, "rev-vdW-DF2": 0.0, "PBE0-D3(BJ)": -0.08, "note": "Of the 6 bonds studied, the molecule falls apart with no barrier once it's put there at 1 and falls apart from a start with the bond already open at 1. The lowest start from which it falls apart lies about 0.1 eV over the free gas, in r²SCAN+rVV10."}, "the barrier at the bond with the lowest top": {"r²SCAN+rVV10": 0.52, "r²SCAN": 0.52, "rev-vdW-DF2": 0.61, "PBE0-D3(BJ)": 0.53, "note": "Of the 6 bonds studied, the molecule falls apart with no barrier once it's put there at 1 and falls apart from a start with the bond already open at 1."}, "the lowest energy of reaction": {"r²SCAN+rVV10": -1.25, "r²SCAN": -1.02, "rev-vdW-DF2": -0.92, "PBE0-D3(BJ)": -1.25, "note": "M and X stay bonded. With the gas taken from the path's start, the film relaxes to a form 0.42 eV over its first, so energies over the bare film may be too high by as much."}, "a typical top over the free gas": {"r²SCAN+rVV10": 1.7, "r²SCAN": 1.96, "rev-vdW-DF2": 1.83, "PBE0-D3(BJ)": 1.72, "note": "It's over 2 bonds. The potential found a path of this reaction's own at only 14 of 24 random bonds. Of the 3 typical bonds studied, the molecule falls apart from a start with the bond already open at 1. M and X stay bonded at 1 of them. A doubt at one of them: The path's own end is only 0.00 eV under its top, so the way on to the products' lowest form may pass higher."}, "a typical barrier": {"note": "None is given at a metal, where it would mostly measure dragging a bound molecule from another cation to a crowded bond."}, "a typical energy of reaction": {"r²SCAN+rVV10": 0.28, "r²SCAN": 0.53, "rev-vdW-DF2": 0.5, "PBE0-D3(BJ)": 0.3, "note": "It's over 3 bonds. The potential found a path of this reaction's own at only 14 of 24 random bonds. M and X stay bonded at 1 of them. A doubt at one of them: With the gas taken from the path's start, the film relaxes to a form 0.97 eV over its first, so energies over the bare film may be too high by as much."}}, "methods_agree_on": {"the sign of the lowest energy of reaction": true, "the sign of a typical energy of reaction": true, "the order of the bonds' tops": true, "the order of their energies of reaction": true}, "bonds": [{"cell": 1, "atoms_M_and_X": [12, 82], "chosen_for": "being typical", "outcome": "The path has one saddle. The molecule rests on another atom than M, and the barrier includes its move from there, where it may split more easily.", "over_the_free_gas_and_the_bare_film_eV": {"before the top": {"r²SCAN+rVV10": -0.63, "r²SCAN": -0.39, "rev-vdW-DF2": -0.32, "PBE0-D3(BJ)": -0.63}, "top": {"r²SCAN+rVV10": 2.05, "r²SCAN": 2.31, "rev-vdW-DF2": 2.19, "PBE0-D3(BJ)": 2.04}, "products": {"r²SCAN+rVV10": -0.18, "r²SCAN": 0.09, "rev-vdW-DF2": 0.05, "PBE0-D3(BJ)": -0.12}}, "barrier_eV": {"r²SCAN+rVV10": 2.68, "r²SCAN": 2.69, "rev-vdW-DF2": 2.51, "PBE0-D3(BJ)": 2.67}, "r²SCAN+rVV10": {"zero-point_energies_to_add_eV": {"before the top": 0.15, "top": 0.1, "products": 0.14}, "top's_imaginary_wavenumber_with_the_rest_of_the_film_held_per_cm": 264, "bare_film": {"M's_neighbours_Å": "O 1.87, O 1.87, O 1.88, O 1.91, O 1.93, O 2.46", "X's_neighbours_Å": "Al 1.91, Al 1.95, Al 1.97, Mg 2.14", "angles_at_X_from_M_degrees": [91, 95, 166], "distances_Å": {"M–X": 1.91}, "Bader_charges": {"M": 2.51, "X": -1.68}, "gap_at_Γ_eV": {"r²SCAN+rVV10": 4.18, "PBE0-D3(BJ)": 6.05}}, "before the top": {"distances_Å": {"M–X": 1.87, "M–Y": 4.04, "Y–H": 1.01, "X–H": 3.55}, "Bader_charges": {"M": 2.51, "X": -1.68, "Y": -1.43, "H": 0.65}, "Y's_neighbours_Å": "H 1.01, H 1.01, Al 1.91", "other_bonds_changed": {"made": {"Al–O(Y)": 1}}, "gap_at_Γ_eV": {"r²SCAN+rVV10": 4.25, "PBE0-D3(BJ)": 6.12}}, "top": {"distances_Å": {"M–X": 2.93, "M–Y": 2.02, "Y–H": 0.98, "X–H": 1.65}, "Bader_charges": {"M": 2.5, "X": -1.61, "Y": -1.44, "H": 0.61}, "other_bonds_changed": {"made": {"Al–O(Y)": 1, "Al–O": 1}}, "gap_at_Γ_eV": {"r²SCAN+rVV10": 4.35, "PBE0-D3(BJ)": 6.19}}, "products": {"distances_Å": {"M–X": 3.2, "M–Y": 1.92, "Y–H": 2.87, "X–H": 0.97}, "Bader_charges": {"M": 2.51, "X": -1.45, "Y": -1.51, "H": 0.59}, "Y's_neighbours_Å": "H 0.98, Al 1.92, Al 2.02, Al 2.44, Mg 2.53, Mg 2.58", "other_bonds_changed": {"made": {"Al–O(Y)": 1}, "parted": {"Al–O(X)": 1}}, "gap_at_Γ_eV": {"r²SCAN+rVV10": 4.26, "PBE0-D3(BJ)": 6.11}}, "atoms_about_M_at_the_top_Å": "Al(M) 0.00 0.00 0.00; O -1.13 -1.32 0.45; O 1.65 -0.42 0.67; O 0.07 -0.01 -1.83; O -0.38 0.66 1.79; O(Y) -0.37 1.95 -0.40; H(H) 0.54 2.30 -0.30; Al 1.07 -0.15 2.43; O -2.55 0.88 -0.27; Al -2.65 -0.93 -0.51; Mg -2.11 -0.26 1.99; O(X) 1.87 1.91 -1.19; H -1.07 2.69 -0.60; Al 0.46 1.79 -2.37; Mg 2.83 1.24 0.45; Mg 0.22 2.53 2.16; Al -2.73 2.31 0.78; O -1.24 2.08 -3.12; O -1.52 3.30 1.57; O 1.62 3.62 1.11; Al 1.96 3.68 -0.70; O -2.29 3.38 -1.12; O 0.50 3.76 -2.06; O 3.78 3.12 -0.37", "rates": {"25 °C": {"log10_prefactor_per_s": 13.5, "log10_rate_once_there_per_s": -31.7, "log10_rate_at_1_bar_per_s": -31.9, "its_range_over_the_methods": [-35.9, -31.8], "free_energy_of_reaction_eV": 0.42}, "400 °C": {"log10_prefactor_per_s": 13.3, "log10_rate_once_there_per_s": -6.7, "log10_rate_at_1_bar_per_s": -11.8, "its_range_over_the_methods": [-13.7, -11.7], "free_energy_of_reaction_eV": 1.07}, "900 °C": {"log10_prefactor_per_s": 13.3, "log10_rate_once_there_per_s": 1.8, "log10_rate_at_1_bar_per_s": -5.0, "its_range_over_the_methods": [-6.1, -4.9], "free_energy_of_reaction_eV": 1.89}}}}, {"cell": 2, "atoms_M_and_X": [10, 78], "chosen_for": "low products", "outcome": "Once put beside the bond, the molecule falls apart with no barrier. It was let go from a structure that the potential had relaxed with the molecule held together, which is no minimum, and which r²SCAN+rVV10 at 400 eV puts about 0.1 eV over the free gas. M and X stay bonded in the products.", "over_the_free_gas_and_the_bare_film_eV": {"products": {"r²SCAN+rVV10": -1.25, "r²SCAN": -1.02, "rev-vdW-DF2": -0.92, "PBE0-D3(BJ)": -1.25}}, "r²SCAN+rVV10": {"zero-point_energies_to_add_eV": {"products": 0.13}, "bare_film": {"M's_neighbours_Å": "O 1.69, O 1.75, O 1.79, O 1.82", "X's_neighbours_Å": "Al 1.75, Al 1.89, Mg 1.98", "angles_at_X_from_M_degrees": [96, 132], "distances_Å": {"M–X": 1.75}, "Bader_charges": {"M": 2.47, "X": -1.66}, "gap_at_Γ_eV": {"r²SCAN+rVV10": 4.19, "PBE0-D3(BJ)": 6.06}}, "products": {"distances_Å": {"M–X": 1.75, "M–Y": 2.17, "Y–H": 2.9, "X–H": 0.99}, "Bader_charges": {"M": 2.49, "X": -1.52, "Y": -1.5, "H": 0.65}, "Y's_neighbours_Å": "H 0.98, Al 2.02, Mg 2.04, Al 2.17, Mg 2.22", "other_bonds_changed": {"made": {"Al–O(Y)": 1, "Al–O(X)": 1, "Mg–O(Y)": 2}, "parted": {"Al–O(X)": 1, "Al–O": 1, "Mg–O(X)": 1}}, "gap_at_Γ_eV": {"r²SCAN+rVV10": 4.32, "PBE0-D3(BJ)": 6.19}}, "atoms_about_M_in_the_products_Å": "Al(M) 0.00 0.00 0.00; O 1.58 -0.55 -0.41; O(X) -0.34 1.45 0.92; O -1.26 -0.46 -1.22; O -0.64 -1.03 1.40; O(Y) 0.42 1.28 -1.70; H 0.95 0.49 -1.93; H(H) -1.08 2.05 0.66; Al -1.52 1.12 -2.20; Al -2.20 -0.26 1.89; O 0.37 -2.77 -0.93; Al -0.09 1.88 2.80; O -3.32 0.31 0.69; O 1.30 0.86 3.12; Mg 1.50 3.00 -1.47; O -1.64 2.83 -1.65; O -1.80 1.09 3.01; O 1.40 -0.49 -3.72; O -2.46 3.03 1.18; O -1.08 0.94 -3.87; O 0.17 3.54 2.19; Mg 0.81 1.44 -3.88; O 3.23 2.06 -2.17; Mg -3.32 3.03 -0.66; O 0.59 3.41 -3.26; Al -1.32 4.28 1.72; Al -3.02 2.58 2.89", "rates": {"25 °C": {"free_energy_of_reaction_eV": -0.66}, "400 °C": {"free_energy_of_reaction_eV": 0.0}, "900 °C": {"free_energy_of_reaction_eV": 0.83}}}, "doubts": ["Some of these results are doubtful; see the notes after them."], "notes_on_the_results": {"doubts": ["With the gas taken from the path's start, the film relaxes to a form 0.42 eV over its first, so energies over the bare film may be too high by as much."]}}, {"cell": 2, "atoms_M_and_X": [25, 56], "chosen_for": "a low top", "outcome": "The path has one saddle. The barrier counts from another minimum of the molecule's, which lies 0.26 eV under the path's start. The molecule rests on another atom than M, and the barrier includes its move from there, where it may split more easily. The products' lowest form is 0.23 eV under the path's own end. M and X are still bonded at the path's end, so any barrier to their parting isn't included.", "over_the_free_gas_and_the_bare_film_eV": {"before the top": {"r²SCAN+rVV10": -0.7, "r²SCAN": -0.44, "rev-vdW-DF2": -0.61, "PBE0-D3(BJ)": -0.6}, "top": {"r²SCAN+rVV10": -0.17, "r²SCAN": 0.08, "rev-vdW-DF2": 0.0, "PBE0-D3(BJ)": -0.08}, "products": {"r²SCAN+rVV10": -0.72, "r²SCAN": -0.46, "rev-vdW-DF2": -0.51, "PBE0-D3(BJ)": -0.66}}, "barrier_eV": {"r²SCAN+rVV10": 0.52, "r²SCAN": 0.52, "rev-vdW-DF2": 0.61, "PBE0-D3(BJ)": 0.53}, "r²SCAN+rVV10": {"zero-point_energies_to_add_eV": {"before the top": 0.12, "top": 0.02, "products": 0.11}, "top's_imaginary_wavenumber_with_the_rest_of_the_film_held_per_cm": 475, "bare_film": {"M's_neighbours_Å": "O 1.74, O 1.84, O 1.89, O 1.91, O 1.91", "X's_neighbours_Å": "Al 1.75, Al 1.84, Mg 1.99", "angles_at_X_from_M_degrees": [94, 141], "distances_Å": {"M–X": 1.84}, "Bader_charges": {"M": 2.49, "X": -1.64}, "gap_at_Γ_eV": {"r²SCAN+rVV10": 4.19, "PBE0-D3(BJ)": 6.06}}, "before the top": {"distances_Å": {"M–X": 1.82, "M–Y": 3.56, "Y–H": 1.01, "X–H": 3.25}, "Bader_charges": {"M": 2.49, "X": -1.64, "Y": -1.36, "H": 0.66}, "Y's_neighbours_Å": "H 0.98, H 1.01, Al 2.21, Mg 2.30", "other_bonds_changed": {"made": {"Al–O": 1, "Al–O(Y)": 1, "Mg–O": 1, "Mg–O(Y)": 1}}, "gap_at_Γ_eV": {"r²SCAN+rVV10": 4.04, "PBE0-D3(BJ)": 5.91}}, "top": {"distances_Å": {"M–X": 2.01, "M–Y": 1.99, "Y–H": 1.15, "X–H": 1.3}, "Bader_charges": {"M": 2.51, "X": -1.57, "Y": -1.38, "H": 0.62}, "other_bonds_changed": {"made": {"Mg–O(Y)": 1}}, "gap_at_Γ_eV": {"r²SCAN+rVV10": 4.06, "PBE0-D3(BJ)": 5.92}}, "products": {"distances_Å": {"M–X": 2.4, "M–Y": 1.79, "Y–H": 3.75, "X–H": 0.99}, "Bader_charges": {"M": 2.51, "X": -1.5, "Y": -1.45, "H": 0.62}, "Y's_neighbours_Å": "H 0.96, Al 1.79, Mg 2.00", "other_bonds_changed": {"made": {"Mg–O(Y)": 1}}, "gap_at_Γ_eV": {"r²SCAN+rVV10": 3.99, "PBE0-D3(BJ)": 5.85}}, "atoms_about_M_at_the_top_Å": "Al(M) 0.00 0.00 0.00; O -1.32 -1.16 -0.14; O 0.20 -0.12 1.85; O 1.42 -1.29 -0.13; O 1.04 1.62 0.22; H(H) -0.66 1.18 -1.46; O(Y) -1.30 1.42 -0.53; O(X) 0.37 0.52 -1.90; H -2.24 1.25 -0.67; Al 1.78 1.52 -1.44; Al 1.71 1.23 1.81; Mg -1.81 -1.40 1.76; Al -1.77 -1.54 -1.78; Mg -0.46 3.10 0.47; O -0.23 -2.27 -2.30; O -2.16 -0.35 -3.00; Mg -0.50 0.38 -3.80; O -2.30 2.99 1.32; O 1.75 3.03 -2.25; O -0.64 3.97 -1.26; O -0.70 2.41 -3.76; Al 0.13 3.56 -2.80", "rates": {"25 °C": {"log10_prefactor_per_s": 14.4, "log10_rate_once_there_per_s": 5.5, "log10_rate_at_1_bar_per_s": 5.5, "its_range_over_the_methods": [3.2, 5.5], "free_energy_of_reaction_eV": -0.16}, "400 °C": {"log10_prefactor_per_s": 13.6, "log10_rate_once_there_per_s": 9.7, "log10_rate_at_1_bar_per_s": 5.8, "its_range_over_the_methods": [3.9, 5.8], "free_energy_of_reaction_eV": 0.45}, "900 °C": {"log10_prefactor_per_s": 13.4, "log10_rate_once_there_per_s": 11.1, "log10_rate_at_1_bar_per_s": 5.4, "its_range_over_the_methods": [4.3, 5.4], "free_energy_of_reaction_eV": 1.23}}}}, {"cell": 2, "atoms_M_and_X": [27, 83], "chosen_for": "being typical", "outcome": "With the bond already open, the molecule falls apart. It was let go from a structure that the potential had relaxed with the molecule held together, which is no minimum, and which r²SCAN+rVV10 at 400 eV puts about 2.1 eV over the free gas. ", "over_the_free_gas_and_the_bare_film_eV": {"products": {"r²SCAN+rVV10": 0.24, "r²SCAN": 0.49, "rev-vdW-DF2": 0.46, "PBE0-D3(BJ)": 0.24}}, "r²SCAN+rVV10": {"zero-point_energies_to_add_eV": {"products": 0.15}, "bare_film": {"M's_neighbours_Å": "O 1.74, O 1.80, O 1.81, O 1.82, O 1.99", "X's_neighbours_Å": "Al 1.74, Al 1.82, Mg 2.00", "angles_at_X_from_M_degrees": [98, 116], "distances_Å": {"M–X": 1.82}, "Bader_charges": {"M": 2.49, "X": -1.66}, "gap_at_Γ_eV": {"r²SCAN+rVV10": 4.19, "PBE0-D3(BJ)": 6.06}}, "products": {"distances_Å": {"M–X": 3.55, "M–Y": 1.96, "Y–H": 1.65, "X–H": 0.97}, "Bader_charges": {"M": 2.49, "X": -1.54, "Y": -1.49, "H": 0.65}, "Y's_neighbours_Å": "H 0.97, Al 1.82, Al 1.96", "other_bonds_changed": {"made": {"Al–O(X)": 2, "Al–O(Y)": 1, "Mg–O": 4}, "parted": {"Al–O(X)": 1, "Al–O": 1, "Mg–O": 2}}, "gap_at_Γ_eV": {"r²SCAN+rVV10": 4.13, "PBE0-D3(BJ)": 6.0}}, "atoms_about_M_in_the_products_Å": "Al(M) 0.00 0.00 0.00; O -0.49 0.79 1.44; O 1.12 -1.38 0.03; O -0.79 0.52 -1.54; O -1.41 -1.28 0.07; O(Y) 1.44 1.25 -0.42; H 2.30 0.87 -0.67; H(H) 1.79 1.51 1.17; Al -1.57 -1.13 -1.91; Al 1.41 -1.80 -1.66; Al -0.40 -2.79 0.50; Al 0.25 0.41 3.02; O -0.54 3.11 -0.22; O 1.61 -0.42 -2.73; Al 1.12 3.03 -0.62; Mg -0.89 2.72 1.77; O 1.75 -0.50 2.87; O(X) 2.40 1.86 1.84; O 0.34 2.13 3.48; Mg 3.52 0.30 2.41; O 1.67 3.54 -2.19; O 2.18 4.02 0.39; Al 2.08 2.56 3.53; Al 3.77 3.04 1.17; O 4.78 1.37 1.34; O 2.97 1.31 4.44; O 3.25 3.81 2.89", "rates": {"25 °C": {"free_energy_of_reaction_eV": 0.86}, "400 °C": {"free_energy_of_reaction_eV": 1.53}, "900 °C": {"free_energy_of_reaction_eV": 2.39}}}, "doubts": ["Some of these results are doubtful; see the notes after them."], "notes_on_the_results": {"doubts": ["With the gas taken from the path's start, the film relaxes to a form 0.97 eV over its first, so energies over the bare film may be too high by as much."]}}, {"cell": 3, "atoms_M_and_X": [16, 62], "chosen_for": "a low top", "outcome": "The path has one saddle. The products' lowest form is 0.09 eV under the path's own end.", "over_the_free_gas_and_the_bare_film_eV": {"before the top": {"r²SCAN+rVV10": -0.21, "r²SCAN": 0.06, "rev-vdW-DF2": -0.14, "PBE0-D3(BJ)": -0.15}, "top": {"r²SCAN+rVV10": -0.11, "r²SCAN": 0.15, "rev-vdW-DF2": 0.03, "PBE0-D3(BJ)": -0.07}, "products": {"r²SCAN+rVV10": -0.57, "r²SCAN": -0.3, "rev-vdW-DF2": -0.43, "PBE0-D3(BJ)": -0.53}}, "barrier_eV": {"r²SCAN+rVV10": 0.1, "r²SCAN": 0.08, "rev-vdW-DF2": 0.17, "PBE0-D3(BJ)": 0.08}, "r²SCAN+rVV10": {"zero-point_energies_to_add_eV": {"before the top": 0.11, "top": 0.05, "products": 0.14}, "top's_imaginary_wavenumber_with_the_rest_of_the_film_held_per_cm": 258, "bare_film": {"M's_neighbours_Å": "O 1.72, O 1.73, O 1.76, O 1.83", "X's_neighbours_Å": "Al 1.78, Al 1.79, Al 1.83", "angles_at_X_from_M_degrees": [112, 131], "distances_Å": {"M–X": 1.83}, "Bader_charges": {"M": 2.48, "X": -1.68}, "gap_at_Γ_eV": {"r²SCAN+rVV10": 3.99, "PBE0-D3(BJ)": 5.84}}, "before the top": {"distances_Å": {"M–X": 3.07, "M–Y": 2.19, "Y–H": 0.99, "X–H": 2.44}, "Bader_charges": {"M": 2.5, "X": -1.65, "Y": -1.44, "H": 0.67}, "Y's_neighbours_Å": "H 0.99, H 1.06, Al 1.91, Al 2.19", "other_bonds_changed": {"made": {"Al–O(X)": 1, "Al–O(Y)": 1, "Al–O": 1, "Al(M)–O": 1}}, "gap_at_Γ_eV": {"r²SCAN+rVV10": 4.07, "PBE0-D3(BJ)": 5.92}}, "top": {"distances_Å": {"M–X": 3.1, "M–Y": 2.09, "Y–H": 1.0, "X–H": 1.67}, "Bader_charges": {"M": 2.5, "X": -1.62, "Y": -1.46, "H": 0.68}, "other_bonds_changed": {"made": {"Al–O(Y)": 1, "Al–O": 1, "Al(M)–O": 1}}, "gap_at_Γ_eV": {"r²SCAN+rVV10": 4.07, "PBE0-D3(BJ)": 5.93}}, "products": {"distances_Å": {"M–X": 3.13, "M–Y": 1.98, "Y–H": 1.47, "X–H": 1.0}, "Bader_charges": {"M": 2.51, "X": -1.55, "Y": -1.47, "H": 0.66}, "Y's_neighbours_Å": "H 0.97, Al 1.85, Al 1.98", "other_bonds_changed": {"made": {"Al–O(Y)": 1, "Al–O": 1, "Al(M)–O": 1}}, "gap_at_Γ_eV": {"r²SCAN+rVV10": 4.11, "PBE0-D3(BJ)": 5.96}}, "atoms_about_M_at_the_top_Å": "Al(M) 0.00 0.00 0.00; O -0.58 1.48 0.70; O 1.74 -0.41 0.26; O -1.35 -0.31 -1.18; O -0.24 -1.32 1.42; O(Y) 0.56 0.85 -1.83; H(H) 1.46 1.23 -1.62; O 0.61 -2.31 -1.04; Al 1.25 -2.21 0.74; H 0.04 1.78 -2.01; Al -0.33 -0.50 -2.81; O(X) 1.81 2.45 -0.53; Al 0.25 2.63 1.74; Al 3.39 -0.35 -0.39; O 1.42 -0.91 -3.36; O -0.41 3.05 -2.21; Al 0.72 3.72 -0.89; O 0.07 4.12 0.72; O 3.85 0.96 -1.42; O -1.44 0.26 -3.97; Al 3.51 2.53 -0.67; O 4.21 2.93 0.88; O 1.68 4.93 -1.64", "rates": {"25 °C": {"log10_prefactor_per_s": 13.8, "log10_rate_once_there_per_s": 12.1, "log10_rate_at_1_bar_per_s": 6.0, "its_range_over_the_methods": [1.6, 6.0], "free_energy_of_reaction_eV": 0.03}, "400 °C": {"log10_prefactor_per_s": 13.4, "log10_rate_once_there_per_s": 12.7, "log10_rate_at_1_bar_per_s": 4.9, "its_range_over_the_methods": [3.0, 4.9], "free_energy_of_reaction_eV": 0.7}, "900 °C": {"log10_prefactor_per_s": 13.3, "log10_rate_once_there_per_s": 12.9, "log10_rate_at_1_bar_per_s": 4.7, "its_range_over_the_methods": [3.6, 4.7], "free_energy_of_reaction_eV": 1.55}}}, "doubts": ["Some of these results are doubtful; see the notes after them."], "notes_on_the_results": {"doubts": ["With the gas taken from the path's start, the film relaxes to a form 0.46 eV over its first, so energies over the bare film may be too high by as much, and the barrier off by as much."]}}, {"cell": 3, "atoms_M_and_X": [29, 61], "chosen_for": "being typical", "outcome": "The path has one saddle. The barrier counts from another minimum of the molecule's, which lies 0.78 eV under the path's start. That minimum was found close by in another search, which may not be among these runs. The molecule rests on another atom than M, and the barrier includes its move from there, where it may split more easily. With the rest of the film held, the reacting atoms have no unstable vibration at the top, so their softest stands in for it, and any rate is rougher. The products' lowest form is 0.56 eV under the path's own end. M and X stay bonded in the products.", "over_the_free_gas_and_the_bare_film_eV": {"before the top": {"r²SCAN+rVV10": -0.29, "r²SCAN": -0.05, "rev-vdW-DF2": -0.07, "PBE0-D3(BJ)": -0.28}, "top": {"r²SCAN+rVV10": 1.35, "r²SCAN": 1.61, "rev-vdW-DF2": 1.48, "PBE0-D3(BJ)": 1.4}, "products": {"r²SCAN+rVV10": 0.77, "r²SCAN": 1.02, "rev-vdW-DF2": 0.98, "PBE0-D3(BJ)": 0.77}}, "barrier_eV": {"r²SCAN+rVV10": 1.64, "r²SCAN": 1.65, "rev-vdW-DF2": 1.55, "PBE0-D3(BJ)": 1.67}, "r²SCAN+rVV10": {"zero-point_energies_to_add_eV": {"before the top": 0.14, "top": 0.09, "products": 0.14}, "bare_film": {"M's_neighbours_Å": "O 1.74, O 1.75, O 1.77, O 1.78", "X's_neighbours_Å": "Al 1.78, Al 1.80, Al 1.85", "angles_at_X_from_M_degrees": [112, 117], "distances_Å": {"M–X": 1.78}, "Bader_charges": {"M": 2.49, "X": -1.68}, "gap_at_Γ_eV": {"r²SCAN+rVV10": 3.99, "PBE0-D3(BJ)": 5.84}}, "before the top": {"distances_Å": {"M–X": 1.78, "M–Y": 3.64, "Y–H": 0.98, "X–H": 3.45}, "Bader_charges": {"M": 2.48, "X": -1.68, "Y": -1.4, "H": 0.65}, "Y's_neighbours_Å": "H 0.98, H 1.03, Mg 2.01, Al 2.39", "other_bonds_changed": {"made": {"Al–O": 1, "Mg–O(Y)": 1}}, "gap_at_Γ_eV": {"r²SCAN+rVV10": 4.0, "PBE0-D3(BJ)": 5.85}}, "top": {"distances_Å": {"M–X": 1.93, "M–Y": 2.08, "Y–H": 1.5, "X–H": 1.01}, "Bader_charges": {"M": 2.5, "X": -1.56, "Y": -1.47, "H": 0.66}, "other_bonds_changed": {"made": {"Al–O": 1, "Al–O(Y)": 1, "Mg–O": 1}}, "gap_at_Γ_eV": {"r²SCAN+rVV10": 3.99, "PBE0-D3(BJ)": 5.85}}, "products": {"distances_Å": {"M–X": 2.09, "M–Y": 1.79, "Y–H": 2.96, "X–H": 0.98}, "Bader_charges": {"M": 2.5, "X": -1.52, "Y": -1.53, "H": 0.64}, "Y's_neighbours_Å": "H 0.98, Al 1.79, Al 1.93", "other_bonds_changed": {"made": {"Al–O(Y)": 1}}, "gap_at_Γ_eV": {"r²SCAN+rVV10": 3.99, "PBE0-D3(BJ)": 5.85}}, "atoms_about_M_at_the_top_Å": "Al(M) 0.00 0.00 0.00; O 1.15 1.32 -0.09; O 0.85 -1.06 1.16; O -1.45 0.27 1.01; O(X) -0.16 -1.40 -1.32; O(Y) -1.03 0.63 -1.69; H(H) -0.94 -0.86 -1.67; H -1.43 1.45 -1.33; O 2.43 -0.84 -1.27; Mg 2.74 -0.75 0.71; Al -0.13 -2.21 1.97; Al 1.15 -0.81 -2.68; O -1.30 -2.84 0.78; Al -0.95 -2.98 -0.94; O -1.84 2.81 -0.23; O -3.65 -0.39 -0.91; O -0.19 -0.66 -3.88; Al -1.65 0.45 -3.65; O -2.50 -2.89 -1.87; O 2.04 -2.33 -3.11; O -1.78 2.26 -3.43; O -0.04 -4.08 -1.95", "rates": {"25 °C": {"log10_prefactor_per_s": 13.5, "log10_rate_once_there_per_s": -14.3, "log10_rate_at_1_bar_per_s": -19.4, "its_range_over_the_methods": [-23.8, -19.4], "free_energy_of_reaction_eV": 1.37}, "400 °C": {"log10_prefactor_per_s": 13.4, "log10_rate_once_there_per_s": 1.1, "log10_rate_at_1_bar_per_s": -6.2, "its_range_over_the_methods": [-8.2, -6.2], "free_energy_of_reaction_eV": 2.03}, "900 °C": {"log10_prefactor_per_s": 13.4, "log10_rate_once_there_per_s": 6.3, "log10_rate_at_1_bar_per_s": -1.6, "its_range_over_the_methods": [-2.7, -1.6], "free_energy_of_reaction_eV": 2.88}}}, "doubts": ["Some of these results are doubtful; see the notes after them."], "notes_on_the_results": {"doubts": ["The path's own end is only 0.00 eV under its top, so the way on to the products' lowest form may pass higher."]}}], "run_times": ["r²SCAN+rVV10 relaxation of the film alone, in VASP, 3 runs (105 atoms): 123 to 134 s each on 16 vCPUs (AMD EPYC, Intel Xeon).", "a search for the reaction's paths with the learned potential PET-MAD and D3(BJ), 3 runs (108 atoms): 7,533 to 8,098 s each on 8 vCPUs (AMD EPYC).", "r²SCAN+rVV10 search for the saddle and its two sides, in VASP, with the learned potential PET-MAD choosing the steps, 6 runs (108 atoms): 624 to 2,840 s each on 16 vCPUs (AMD EPYC).", "r²SCAN+rVV10 relaxation of the products, in VASP, with the learned potential PET-MAD choosing the steps, 6 runs (108 atoms): 133 to 254 s each on 16 vCPUs (AMD EPYC, Intel Xeon).", "r²SCAN+rVV10 relaxation of the film once the gas is taken out, in VASP, with the learned potential PET-MAD choosing the steps, 6 runs (105 atoms): 209 to 410 s each on 16 vCPUs (AMD EPYC, Intel Xeon).", "a search for the molecule's other poses with the learned potential PET-MAD and D3(BJ), 4 runs (108 atoms): 116 to 126 s each on 4 vCPUs (AMD EPYC, Intel Xeon).", "single points in r²SCAN+rVV10, then rev-vdW-DF2, then r²SCAN, then PBE0-D3(BJ), in VASP, 18 runs (3 to 108 atoms): 158 to 1,362 s each on 16 vCPUs (AMD EPYC, Intel Xeon).", "r²SCAN+rVV10 vibrations of the reacting atoms, by finite differences, in VASP, 20 runs (105 to 108 atoms): 404 to 1,578 s each on 16 vCPUs (AMD EPYC, Intel Xeon).", "r²SCAN+rVV10 single points with no spin, opposed spins and as a triplet, in VASP, 10 runs (108 atoms): 353 to 1,095 s each on 16 vCPUs (AMD EPYC, Intel Xeon).", "r²SCAN+rVV10 relaxation and vibrations of the free gas, in VASP (3 atoms): 507 s on 16 vCPUs (Intel Xeon)."]}